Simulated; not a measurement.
{"formula": "Co2(SeO3)F2", "space_group": "Pnma", "property": "magnetic ordering temperature, exchange couplings and magnons", "method": {"name": "r²SCAN+U (U = 2.3 eV on Co) fit to collinear orders' energies, with a classical Monte Carlo", "program": "The DFT code and UppASD 6.0.2", "known_error": "On oxides and fluorides with a U it was mostly too low, and came within a quarter of the measured ordering temperature for 7 of 9 in our first test but only 1 of 11 in a second, where it gave 0.1 to 2 times the measured one, and it was far too high for a ferromagnetic iodide."}, "notes": ["The couplings are from the energies of collinear orders, with the relaxed crystal held. 23 runs were made, in cells of up to 64 atoms. The k-meshes have 16 to 36 points.", "The magnons are from linear spin-wave theory without anisotropy.", "The Curie–Weiss temperature is much rougher than an ordering temperature, and can have the wrong sign where couplings compete.", "A coupling's neighbours are the number of such pairs that an atom of its first site has, on average.", "With the same couplings, quantum spins S would have mean-field and Curie–Weiss temperatures (S + 1)/S times as large as these classical ones.", "With a U the couplings and magnons may still be too strong. Classical spins order too low, which can hide that in the temperature.", "The remaining notes are on the crystal's structure and ground state.", "In our tests on oxides, the gap in r²SCAN with a U missed measured ones by 0.5 eV on average, and was about as often too wide as too narrow.", "r²SCAN+U can choose the wrong magnetic order, or give one to a crystal that really has none."], "structure": {"cell": {"a": 7.299, "b": 10, "c": 5.337}, "sites": [["Co", "8d", 0.0927, 0.0651, 0.2469], ["Se", "4c", 0.3162, 0.25, 0.6476], ["O", "4c", 0.164, 0.25, 0.3964], ["O", "8d", 0.0423, 0.6204, 0.0742], ["F", "8d", 0.1584, 0.5456, 0.5739]], "relaxed_in": "r²SCAN+U (U = 2.3 eV on Co)", "starting_structure": "a measured one from the Crystallography Open Database"}, "values": {"neel_temperature_K": 22, "mean_field_temperature_K": 35, "curie_weiss_temperature_K": -45, "model_keeps_the_order": true, "magnon_bandwidth_meV": 6.9, "fastest_magnon_speed_km_per_s": 2.6, "slowest_magnon_speed_km_per_s": 0.76, "mean_spins_with_what_they_induce_μB": {"Co": 3.0}, "chief_couplings": [{"pair": "Co–Co", "distance_Å": 3.24, "neighbours": 1, "spins": "opposed", "J_meV": -1.06}, {"pair": "Co–Co", "distance_Å": 3.29, "neighbours": 1, "spins": "opposed", "J_meV": -2.26}, {"pair": "Co–Co", "distance_Å": 3.65, "neighbours": 2, "spins": "parallel", "J_meV": -0.69}, {"pair": "Co–Co", "distance_Å": 3.7, "neighbours": 1, "spins": "opposed", "J_meV": -1.43}, {"pair": "Co–Co", "distance_Å": 3.75, "neighbours": 2, "spins": "opposed", "J_meV": -2.28}, {"pair": "Co–Co", "distance_Å": 5.2, "neighbours": 2, "spins": "opposed", "J_meV": 0.12}, {"pair": "Co–Co", "distance_Å": 5.81, "neighbours": 2, "spins": "parallel", "J_meV": 0.06}, {"pair": "Co–Co", "distance_Å": 5.84, "neighbours": 2, "spins": "parallel", "J_meV": -0.01}, {"pair": "Co–Co", "distance_Å": 6.12, "neighbours": 2, "spins": "parallel", "J_meV": 0.07}, {"pair": "Co–Co", "distance_Å": 6.12, "neighbours": 2, "spins": "parallel", "J_meV": -0.02}, {"pair": "Co–Co", "distance_Å": 6.3, "neighbours": 1, "spins": "opposed", "J_meV": -1.2}, {"pair": "Co–Co", "distance_Å": 6.44, "neighbours": 2, "spins": "parallel", "J_meV": -0.07}, {"pair": "Co–Co", "distance_Å": 6.49, "neighbours": 2, "spins": "opposed", "J_meV": -0.01}, {"pair": "Co–Co", "distance_Å": 6.63, "neighbours": 1, "spins": "opposed", "J_meV": -0.1}]}, "ground_state": {"method": "r²SCAN+U", "program": "dft", "energy_above_hull_meV_per_atom": 0, "magnetic_order": "antiferromagnetic"}, "notes_on_the_results": {"notes": ["They are fitted to E = −Σ J e·e over pairs of unit vectors, so a positive J favours parallel spins. There are 16 couplings, out to 6.6 Å, which take in those of longer bonds. Of the couplings, 2 are too small to tell from none, and taken as none. The fit has no separate term for one bond within that reach. The fit misses the energies by 0.01 meV per spin, where those energies span 10 meV per spin.", "All of one atom's couplings add up to: Co +9.06 meV. In such a sum each counts as positive where it favours this order. In the model, parallel spins lie 10 meV per spin above this order, with the structure held.", "In the model this order is stable against every small turn, so no spiral, canting or other order lies lower."]}, "run_times": {"this_property": ["r²SCAN+U single point, 23 runs (spin-polarised): from 17 s (32 atoms, 36 k-points) to 42 s (64 atoms, 16 k-points) on 16 vCPUs, summing to 11 min.", "UppASD, classical Heisenberg Monte Carlo temperature scan with the model's ground state and spin waves (8 spins and 92 couplings per cell, supercells of some thousands of spins): 23 s on 16 vCPUs (Intel Xeon).", "Together these used 3.0 vCPU-hours."]}}